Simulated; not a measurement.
{"formula": "Co2Pd5Pt4", "space_group": "P2/m", "property": "plasma frequency and Fermi velocity", "method": {"name": "r²SCAN", "program": "The DFT code and BoltzTraP2 26.3.1", "known_error": "In our tests on 28 metals, its plasma frequencies missed the measured ones by 13% in the median and were mostly too high, most of all in the magnets Fe and FeSn, at 1.7 and 2.6 times the measured."}, "notes": ["BoltzTraP2 interpolated the bands from 2558 irreducible k-points. The sums over the Fermi surface are at 300 K, without spin–orbit coupling. The plasma frequency is Drude's, unscreened. All electrons are taken to have one mean free path λ, which isn't calculated. Correlations that make electrons heavier are left out.", "These are the figures of the magnetic order that is given, and can change much with that order.", "The remaining notes are on the crystal's structure and ground state.", "r²SCAN puts the magnetic metals Cr, Fe and Co too low in energy beside many of their compounds, so one that has been made can seem unstable, most of all where that element is among its competing phases.", "r²SCAN can give a metal moments that are too large, or that the real one lacks, and can choose the wrong order."], "structure": {"cell": {"a": 6.873, "b": 2.712, "c": 8.708, "beta": 94.68}, "sites": [["Co", "2m", 0.4329, 0, 0.3691], ["Pd", "1a", 0, 0, 0], ["Pd", "2m", 0.0565, 0, 0.3124], ["Pd", "2m", 0.3271, 0, 0.8451], ["Pt", "2n", 0.2469, 0.5, 0.5658], ["Pt", "2n", 0.3179, 0.5, 0.1248]], "relaxed_in": "r²SCAN", "starting_structure": "a calculated one from the Alexandria database"}, "values": {"plasma_frequency_eV": 4.44, "rms_fermi_velocity_1e5_m_per_s": 3.45, "resistivity_times_mean_free_path_1e-16_ohm_m2": 10.6, "lowest_plasma_frequency_eV": 3.38, "highest_plasma_frequency_eV": 5.88, "resistivity_times_mean_free_path_along_best_axis_1e-16_ohm_m2": 6.27, "resistivity_times_mean_free_path_along_worst_axis_1e-16_ohm_m2": 17.2, "spin_polarisation_of_current_percent": 28}, "ground_state": {"method": "r²SCAN", "program": "dft", "energy_above_hull_meV_per_atom": 69, "magnetic_order": "ferromagnetic"}, "notes_on_the_results": {"notes": ["The plasma frequency is 5.88 eV along b, 3.63 at 3° from c and 3.38 at 3° from the normal to the bc plane, with a root mean square of 4.44.", "The resistivity times λ is 6.27 × 10⁻¹⁶ Ω m² along b, 15.4 at 12° from [101] and 17.2 at 24° from a, with a harmonic mean of 10.6.", "The mean plasma frequency is 3.56 eV for the majority spin and 2.66 eV for the minority spin, which add in squares. In these sums the two spins have 0.22 and 0.71 states per eV and atom, with root-mean-square velocities of 5.73 and 2.36 × 10⁵ m/s. With one relaxation time, the current's spin polarisation is 28%, in favour of the majority spin."]}, "run_times": {"this_property": ["r²SCAN single point with band energies, 17 runs (11 atoms, 504 k-points, spin-polarised): from 28 s (bands at 320 k-points) to 2.2 min (bands at 183 k-points) on 16 vCPUs, summing to 19 min.", "BoltzTraP2, band interpolation and Boltzmann transport, 4 runs (11 atoms): from 16 s (31 bands, 366 irreducible k-points) to 60 s (31 bands, 2,558 irreducible k-points) on 4 vCPUs (AMD EPYC), summing to 1.8 min.", "Together these used 5.1 vCPU-hours."]}}